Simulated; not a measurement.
{"formula": "Ni2InGeO6", "space_group": "P1", "property": "orbital make-up of the electronic states", "method": {"name": "r²SCAN+U (U = 2.4 eV on Ni), with Löwdin's projections of the states", "program": "our DFT code", "known_error": "In our tests on eleven compounds of Cr to Ni, VASP's U, which acts on other orbitals than our DFT code's, gave the d states 1 to 9 points more of the valence edge, in one made the lowest empty state another band's, and moved the d states' centre up by up to 0.4 eV and the anion's p down by up to 0.6 in the five where those were compared, while another choice of orbitals often changes a share by 10 to 60% of itself."}, "notes": ["Our DFT code projects the states on free atoms' orbitals, made orthogonal by Löwdin's method, and our own script averages over energy, so counts and shares are approximate.", "A shell's centre is the mean energy of the middle 80% of its filled states, over all its element's atoms, and its marks are the means around their 10% and 90% points. Its count includes its share of the bonds, so a formally empty shell has one too.", "What a shell has below the lowest energy that is counted, as in the 2s bands of N, O and F, is left out, so its count can be short.", "Energies are from the valence-band top, and states are counted down to −12 eV, or −17 for In 5s and Ge 4s. A shell may have gaps between its marks, so its centre is a mean and needn't be a level. Weight in a distant band can pull a mark far out, and the centre too.", "The U lowers the filled states of the shell that it acts on and raises the empty ones, so these figures depend on its size.", "The shares of the highest filled and the lowest empty state are means over any states that are degenerate with them. Those within 0.3 eV can differ, since a flatter band nearby can outweigh that state.", "The rest of the states lies in shells that aren't named, such as most elements' outer s, or in no orbital, as between the atoms. Most metals' empty p shells aren't projected on, so their neighbours' counts and shares take in part of that weight.", "These states are calculated without spin–orbit coupling, which would split In 5p.", "The remaining notes are on the crystal's structure and ground state.", "In our tests on oxides of divalent Mn or Ni, the gap in r²SCAN with a U was mostly too narrow, by up to 1.8 eV.", "r²SCAN+U can choose the wrong magnetic order, or give one to a crystal that really has none."], "caution": "The crystal's structure or ground state is in some doubt; see the notes after the results.", "structure": {"cell": {"a": 4.993, "b": 5.043, "c": 5.401, "alpha": 62.63, "beta": 89.74, "gamma": 61.43}, "sites": [["Ni", "1a", 0, 0, 0], ["Ni", "1a", 0.4922, 0.0226, 0.4655], ["In", "1a", 0.2086, 0.5864, 0.6138], ["Ge", "1a", 0.6927, 0.6116, 0.0723], ["O", "1a", 0.0703, 0.1508, 0.253], ["O", "1a", 0.2958, 0.0766, 0.7996], ["O", "1a", 0.425, 0.506, 0.2722], ["O", "1a", 0.6251, 0.5116, 0.7882], ["O", "1a", 0.7895, 0.8068, 0.2593], ["O", "1a", 0.8809, 0.8331, 0.798]], "relaxed_in": "r²SCAN+U (U = 2.4 eV on Ni)", "starting_structure": "a calculated one from the Alexandria database"}, "values": {"filled_shells": {"Ni 3d": {"electrons_per_atom": 8.1, "centre_eV": -3.11, "lower_mark_eV": -5.6, "upper_mark_eV": -1.2}, "In 5s": {"electrons_per_atom": 0.5, "centre_eV": -5.64, "lower_mark_eV": -7.8, "upper_mark_eV": -2.4}, "In 5p": {"electrons_per_atom": 0.7, "centre_eV": -4.33, "lower_mark_eV": -6.7, "upper_mark_eV": -1.8}, "Ge 4s": {"electrons_per_atom": 0.6, "centre_eV": -7.88, "lower_mark_eV": -8.8, "upper_mark_eV": -4.4}, "Ge 4p": {"electrons_per_atom": 0.9, "centre_eV": -4.99, "lower_mark_eV": -6.5, "upper_mark_eV": -2.4}, "O 2p": {"electrons_per_atom": 5.0, "centre_eV": -3.24, "lower_mark_eV": -6.3, "upper_mark_eV": -1.0}}, "shares_within_0.3_eV_of_the_valence_band_top_percent": {"O 2p": 67, "Ni 3d": 29, "the rest": 3}, "shares_within_0.3_eV_of_the_conduction_band_bottom_percent": {"O 2p": 57, "Ni 3d": 38, "In 5p": 1, "Ge 4p": 1, "the rest": 4}, "shares_of_the_highest_filled_state_percent": {"O 2p": 69, "Ni 3d": 28, "the rest": 3}, "shares_of_the_lowest_empty_state_percent": {"O 2p": 55, "Ni 3d": 38, "In 5p": 1, "Ge 4p": 1, "the rest": 5}}, "ground_state": {"method": "r²SCAN+U", "program": "our DFT code", "energy_above_hull_meV_per_atom": 76, "magnetic_order": "antiferromagnetic"}, "notes_on_the_results": {"notes": ["The remaining notes are on the crystal's structure and ground state.", "The electrons with a U may settle in several states, and this is the lowest that a search found in this cell."]}, "run_times": {"this_property": ["Our DFT code, r²SCAN+U single point with density of states (20 atoms, 144 k-points, 968-point k-mesh for the density of states, spin-polarised): 4.3 min on 16 vCPUs (AMD EPYC)."]}}